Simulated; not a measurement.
{"formula": "CeTiGe", "space_group": "P4/nmm", "property": "plasma frequency and Fermi velocity", "method": {"name": "r²SCAN", "program": "The DFT code and BoltzTraP2 26.3.1", "known_error": "In our tests on 28 metals, its plasma frequencies missed the measured ones by 13% in the median and were mostly too high, most of all in the magnets Fe and FeSn, at 1.7 and 2.6 times the measured."}, "notes": ["BoltzTraP2 interpolated the bands from 354 irreducible k-points. The sums over the Fermi surface are at 300 K, without spin–orbit coupling. The plasma frequency is Drude's, unscreened. All electrons are taken to have one mean free path λ, which isn't calculated. Correlations that make electrons heavier are left out.", "These are the figures of the magnetic order that is given, and can change much with that order.", "Where Ce's 4f states lie at the Fermi level, their correlation can make the real velocity and plasma frequency far lower.", "The remaining notes are on the crystal's structure and ground state.", "A real form can lie above another if it is made at high pressure or temperature. DFT can also misrank two forms, as r²SCAN puts rutile above anatase, and hcp Co above bcc.", "r²SCAN leaves the 4f electron of trivalent Ce at the Fermi level, which can make an insulator a metal. A partly filled 4f shell has several states in r²SCAN, and a calculation can end in one that is up to 0.1 eV per atom above the lowest.", "r²SCAN can give a metal moments that are too large, or that the real one lacks, and can choose the wrong order."], "caution": "The crystal's structure or ground state is in some doubt; see the notes after the results.", "values": {"plasma_frequency_eV": 2.44, "rms_fermi_velocity_1e5_m_per_s": 2.13, "resistivity_times_mean_free_path_1e-16_ohm_m2": 19.9, "lowest_plasma_frequency_eV": 2.41, "highest_plasma_frequency_eV": 2.5, "resistivity_times_mean_free_path_along_best_axis_1e-16_ohm_m2": 19.3, "resistivity_times_mean_free_path_along_worst_axis_1e-16_ohm_m2": 21.2, "spin_polarisation_of_current_percent": -13}, "structure": {"origin_choice": 2, "cell": {"a": 4.11, "c": 8.075}, "sites": [["Ce", "2c", 0.25, 0.25, 0.3512], ["Ti", "2a", 0.75, 0.25, 0], ["Ge", "2c", 0.25, 0.25, 0.7788]], "relaxed_in": "r²SCAN", "starting_structure": "a calculated one from the Materials Project"}, "ground_state": {"method": "r²SCAN", "program": "dft", "energy_above_hull_meV_per_atom": 20, "magnetic_order": "ferromagnetic", "kind_of_order_is_decided_in_this_method": false}, "notes_on_the_results": {"notes": ["The plasma frequency is 2.41 eV in the ab plane and 2.50 along c, with a root mean square of 2.44.", "The resistivity times λ is 19.3 × 10⁻¹⁶ Ω m² in the ab plane and 21.2 along c, with a harmonic mean of 19.9.", "The mean plasma frequency is 1.61 eV for the majority spin and 1.84 eV for the minority spin, which add in squares. In these sums the two spins have 0.74 and 0.40 states per eV and atom, with root-mean-square velocities of 1.74 and 2.69 × 10⁵ m/s. With one relaxation time, the current's spin polarisation is 13%, in favour of the minority spin.", "The remaining notes are on the crystal's structure and ground state.", "The crystal lies 20 meV per atom above another structure of this formula, one from the Materials Project in space group I4/mmm.", "The magnetic order is undecided, since the states that were compared may fill their orbitals differently."]}, "run_times": {"this_property": ["r²SCAN single point with band energies, 5 runs (6 atoms, 648 k-points, spin-polarised): from 35 s (bands at 65 k-points) to 46 s (bands at 160 k-points) on 16 vCPUs (AMD EPYC), summing to 3.5 min.", "BoltzTraP2, band interpolation and Boltzmann transport, 3 runs (6 atoms): from 6 s (14 bands, 160 irreducible k-points) to 8 s (13 bands, 354 irreducible k-points) on 4 vCPUs (AMD EPYC), summing to 21 s.", "Together these used 58 vCPU-minutes."]}}